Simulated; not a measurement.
{"formula": "Cs2ZrTe3O12", "space_group": "R-3m", "property": "Bader charges", "method": {"name": "r²SCAN, with Bader's analysis of the density", "program": "our DFT code", "known_error": "In our tests on over 100 crystals, our DFT code's and VASP's mean charges of an element differed by 0.01 e in the median, and by about 0.3 e at most, in perchlorates, where our DFT code's match a calculation with all the electrons."}, "notes": ["A Bader charge is not an oxidation state: in a salt it's usually smaller, and in an alloy it also counts how the atoms share the space.", "Our own script averages the atoms' charges, and gives any maximum of the density on a bond between two like atoms of a non-metal or metalloid to those atoms.", "The values leave out spin–orbit coupling.", "The remaining notes are on the crystal's structure and ground state.", "The gap in r²SCAN is typically 20 to 30% too narrow, by our tests."], "structure": {"cell": {"a": 7.257, "c": 18.295}, "sites": [["Cs", "6c", 0, 0, 0.3742], ["Zr", "3a", 0, 0, 0], ["Te", "9d", 0.5, 0, 0.5], ["O", "18h", 0.1305, 0.8695, 0.1877], ["O", "18h", 0.1334, 0.8666, 0.9331]], "relaxed_in": "r²SCAN", "starting_structure": "a calculated one from the Alexandria database"}, "values": {"mean_charges_e": {"Cs": 0.91, "Zr": 2.73, "Te": 3.52, "O": -1.26}, "mean_basin_volumes_Å3": {"Cs": 35.1, "Zr": 10.0, "Te": 8.4, "O": 14.4}}, "ground_state": {"method": "r²SCAN", "program": "our DFT code", "energy_above_hull_meV_per_atom": 0, "magnetic_order": "none"}, "run_times": {"this_property": ["Our DFT code, r²SCAN single point with Bader charges (18 atoms, 5×5×5 k-mesh): 24 s on 4 vCPUs (AMD EPYC)."]}}